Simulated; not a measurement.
{"formula": "LiVSi2O6", "space_group": "C2/c", "property": "barrier to an ion's migration", "of": {"ion": "Li", "charge": 1, "mechanism": "vacancy", "path": "the easiest"}, "method": {"name": "HSE06 in a supercell, on paths from nudged elastic bands in the learned potential PET-OMat", "program": "The DFT code, with UPET 0.3.1 and ASE 3.30 for the paths", "known_error": "In our tests on 21 barriers of charged defects in insulators, nearly all of them vacancies, HSE06 missed the measured one by 0.16 eV on average and was too low in 17, where r²SCAN missed by 0.13 eV; none of those tests was on a magnet."}, "notes": ["The barrier is the least energy, above the lowest form of one isolated vacancy, at which the hops that were found join into an endless path. The energy to make the vacancy, its binding to other defects, and zero-point motion are left out.", "The potential's own figures and the size corrections come from structures that the learned potential PET-OMat relaxed and DFT didn't. The potential was trained on PBE, and has no notion of charge.", "Each energy has its own size correction, for the strain between the defect and its periodic copies, which the potential finds in a cell of 300 atoms. By a sum over point charges, the charge's interaction with its copies makes the barrier too high by about 0.7 eV divided by the static permittivity, which wasn't calculated.", "HSE06 samples the supercell's whole zone with one special k-point.", "The search follows a limited number of forms and hops, and can miss a lower path.", "Fixed settings of the search for hops, unless a run says otherwise: BFGS relaxes the defect's forms to 0.015 eV/Å or for 150 steps, whichever comes first. Each hop is first relaxed halfway along, in up to 5 of the roomiest ways past the atoms in between. Only hops that may bear on a barrier, and a few more, get a band, by one of those ways. Another way gets one only if its middle lies below that band's top, so a lower way can be missed. A band starts with 5 to 9 images between its ends, and has springs of 1 eV/Å² and the improved tangent. FIRE moves it to 0.3 eV/Å or for 25 steps, and then, with its top image climbing and looser limits for the others, to 0.04 eV/Å or for 80 steps. A band that passes a resting place is split there. A top image that hasn't settled is then moved on its own, by BFGS. A hop is given up if its ends relax to other places, if over 0.12 eV/Å is left on its top image, or if an atom jumps over 2.2 Å between images. In a larger cell BFGS relaxes each form and saddle to 0.01 eV/Å or for 110 steps, with a saddle kept from moving along its unstable mode, or along its band if none is found. It counts as lost there if its fastest atom's distance to one of its 4 nearest neighbours changes by over 0.3 Å. Any band still running 120 minutes into the search is stopped, and so is any relaxation at 180 minutes.", "Fixed settings of the denser bands in PET-OMat: up to 12 hops that still have no saddle, and may decide the easiest path or the barrier that was asked for, get such bands from two starts, and keep the lower. Those have 7 to 35 images between their ends, whatever number the run has set, and springs of 5 eV/Å². FIRE moves them whole for up to 250 steps, and only then do their top images climb, by BFGS. They are given up 220 minutes into the search, and in this potential the search's other two limits on time are 180 minutes longer than usual.", "Fixed settings of DFT's correction of a hop: it takes up to 10 quasi-Newton steps, which start from the potential's force constants and move no atom over 0.2 Å. They end once the next is predicted to change the energy by under 0.02 eV, or 0.06 after the last that is allowed, and that change is added. A saddle whose first forces reach 0.15 eV/Å (rms) is also tested by a step off it, if any step is left. HSE06 takes its own such steps after the semilocal functional's, from that one's geometry and force constants wherever it has settled the cell.", "The remaining notes are on the crystal's structure and ground state.", "In our tests on oxides, the gap in r²SCAN with a U missed measured ones by 0.5 eV on average, and was about as often too wide as too narrow.", "r²SCAN+U can choose the wrong magnetic order, or give one to a crystal that really has none."], "caution": "Some of these results are doubtful; see the notes after them.", "structure": {"cell": {"a": 9.647, "b": 8.597, "c": 5.32, "beta": 109.63}, "sites": [["Li", "4e", 0, 0.2402, 0.25], ["V", "4e", 0, 0.5933, 0.25], ["Si", "8f", 0.2025, 0.0909, 0.7289], ["O", "8f", 0.1176, 0.4122, 0.1581], ["O", "8f", 0.1288, 0.2597, 0.6675], ["O", "8f", 0.1444, 0.0007, 0.4425]], "relaxed_in": "r²SCAN+U (U = 1 eV on V)", "starting_structure": "a measured one from the Crystallography Open Database"}, "values": {"barrier_eV": 1.65, "path_crosses_the_crystal": "along [101]", "hops_calculated_in_DFT": [{"between": "two Li sites", "length_Å": 4.66, "direction": "along ⟨101⟩", "saddle_above_the_lowest_form_eV": 1.65}, {"between": "two Li sites", "length_Å": 4.91, "direction": "along ⟨011⟩", "saddle_above_the_lowest_form_eV": 1.87}], "neighbours_of_the_moving_ion": {"at_the_limiting_saddle": "2 O at 1.86 Å and 2 Si at 2.25 Å", "nearest_other_atom_there": "O at 2.32 Å", "nearest_O_there_had_they_not_moved": "1.69 Å", "nearest_O_when_it_is_on_its_lattice_site": "4 at 2.02 to 2.16 Å"}, "size_correction_in_the_barrier_eV": 0.06, "by_the_learned_potential_alone": {"barrier_eV": 1.63, "energies_along_the_limiting_hop_without_size_correction_eV": [0.0, 0.15, 0.48, 0.87, 1.33, 1.57, 1.29, 0.83, 0.46, 0.15, 0.0], "limiting_hop_bows_by_Å": 0.3}}, "ground_state": {"method": "r²SCAN+U", "program": "dft", "energy_above_hull_meV_per_atom": 0, "magnetic_order": "antiferromagnetic"}, "notes_on_the_results": {"notes": ["The supercell has 60 atoms and repeats every 8.6 Å, with the crystal's lattice held. The vacancy is made by removing Li⁺, against a uniform background charge, so no polaron goes with it. The lattice is r²SCAN+U's, and HSE06's own could give another barrier. The potential has no notion of charge, so its own energies may be those of another charge.", "For comparison, r²SCAN+U by the DFT code puts the limiting saddle 1.76 eV above the same form of the vacancy, with the same correction for the cell's size, where HSE06 has 1.65.", "The supercell's net moment is 0.0 μB with the vacancy at rest, and 0.0 at the saddle. Each was started from one pattern of spins, and other states of the spins or orbitals, which weren't searched, could shift the barrier.", "On the vacancy as r²SCAN+U had relaxed it, HSE06 found forces of 0.13 eV/Å (rms), and took 1 step, which moved atoms by up to 0.06 Å. On the saddle as r²SCAN+U had relaxed it, HSE06 found forces of 0.11 eV/Å (rms), and took 1 step, which moved atoms by up to 0.04 Å.", "Of 4 candidate hops, the potential has a finished band for each. With no correction for the cell's size, it has the limiting hop's top at 1.57 eV. The lowest hops that this calculation left to the potential are one of 5.32 Å along c, with its top at 2.03 eV; one of 5.20 Å along ⟨011⟩, at 4.36 eV by a path that bows 4.4 Å.", "HSE06's barrier was sought only for the easiest path. In the semilocal functional, the easiest path takes 1.76 eV, and joining hops into one network in all three directions takes 1.96 eV, by a calculation that rests partly on structures which only the potential relaxed.", "To the potential this lattice is squeezed, with a mean pressure of 5.3 GPa, which can shift its own values. PET-OMat learned the oxides and fluorides of V with a Hubbard U. PET-OMat takes no spins as input, and learned mostly from parallel ones.", "In the supercell the potential has 1.57 eV for the saddle that limits its own easiest path, and on the same structures, with no atom moved, a second potential, MACE-MPA-0, has 1.46 eV."]}, "run_times": {"this_property": ["HSE06 single point, 8 runs (spin-polarised): from 36 s (20 atoms, 30 k-points) to 85 s (59 atoms, 1 k-point, charged cell) on 16 vCPUs (AMD EPYC), summing to 9.4 min.", "r²SCAN+U single point, 11 runs (spin-polarised): from 19 s (20 atoms, 30 k-points) to 69 s (59 atoms, 1 k-point, charged cell) on 4 vCPUs, summing to 6.5 min.", "The learned potential PET-OMat, relaxations and nudged elastic bands for a vacancy's hops, then single points of the smaller cell in MACE-MPA-0 (59 atoms, at least 4 paths, minima and saddles relaxed again with 299 atoms): 12 min on 16 vCPUs (AMD EPYC).", "The learned potential PET-OMat, finite-difference Hessian to precondition DFT's steps, 3 runs (59 atoms): 35 to 37 s each on 4 vCPUs, summing to 1.8 min.", "Together these used 6.4 vCPU-hours."]}}